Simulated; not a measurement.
{"material": "amorphous SiO₂/largely crystalline HfO₂ with an oxide layer of 50% Al and 50% W", "family": "dipole layers between amorphous silica and largely crystalline hafnia", "design": {"dopant": "Al", "codopant": "W", "share": 50}, "added_cations_1e14_per_cm2": {"Al": 3.63, "W": 3.63}, "method": "Learned potentials made this structure. NEP89 quenched the two films, and PET-MAD relaxed them, and then, with every mass set to 25 u, melted the middle of the stack at 5000 K, held it at 3200 K for 4.5 ps, cooled it to 1400 K in 9 ps and then to 100 K, and relaxed it. r²SCAN at 500 eV (PAW, Γ point, dipole correction) then relaxed it for up to 12 steps, towards 0.12 eV/Å. Atoms tagged 0 stayed where the potentials put them, and those tagged 2 moved as one body. The undoped stacks' and crystalline oxides' values were calculated beforehand in the DFT code, with the same PAW files. A threshold shift is the vacuum step of a blank, which is the same stack with a layer of HfO₂, less this stack's.", "check_against_measurements": "This method missed its check: for six elements, differences between mean shifts were 0.32 V off, where 0.25 was allowed and predicting no change gives 0.44. That supports a large change's direction, and not its size. The other quantities are unchecked. Measured with Al alone, in other stacks: +40 mV for each 10¹⁴/cm² (Suarez-Segovia et al., IEEE Electron Device Letters), and +0.12 V for 0.56 nm of its oxide (Zheng et al., IEEE Transactions on Electron Devices, 2022). No measured shift was compared for W.", "limits": "There is no silicon channel, gate metal or fixed charge, and the layer was put at the interface by hand. The potentials have no explicit long-range electrostatics. PET-MAD's energies favour large dipoles more than r²SCAN's do, so it probably exaggerates differences between layers. The slab's free faces can set its gap. The melt's height is fixed by an assumed volume for each oxide, which the added thickness mostly repeats.", "note": "This is one small glass. Its step scatters from glass to glass by 0.6 to 1.2 V, depending on the layer, so only the mean of many is a prediction. A state's shares are as the DFT code divides it among the atoms, and another division would give other shares.", "zero_of_the_shifts": "The blank only adds HfO₂ to HfO₂, which should shift nothing, yet its vacuum step lies 0.26 ± 0.05 V from that of the stack with no layer, for an unknown cause. So the zero of these shifts is unsure by about that much, and those from the blank were mostly more negative than the measured ones.", "threshold_shift_of_all_cells_V": {"mean": 0.095, "standard_error": 0.073, "cells": 124, "mean_from_the_stack_with_no_layer": 0.362}, "r2SCAN": {"vacuum_step_hafnia_less_silica_eV": -0.984, "slab_gap_eV": 3.343, "highest_filled_state_shares": {"O": 0.93, "Si": 0.0, "Hf": 0.06, "Al": 0.0, "W": 0.0}, "lowest_empty_state_shares": {"O": 0.38, "Si": 0.02, "Hf": 0.01, "Al": 0.02, "W": 0.58}, "threshold_shift_V": 0.188, "largest_force_left_eV_per_angstrom": 0.051, "dopants": {"Al": {"effective_coordination_number": 4.6, "oxygen_bond_angstrom": 1.827, "share_of_its_oxygens_on_Si": 0.22, "share_of_its_oxygens_on_Hf": 0.56}, "W": {"effective_coordination_number": 4.09, "oxygen_bond_angstrom": 1.8, "share_of_its_oxygens_on_Si": 0.22, "share_of_its_oxygens_on_Hf": 0.33}}, "Si_O_Si_bridges": 43, "oxygens_on_one_Si": 10, "O_O_bonds": 0}, "structure_from_the_learned_potentials": {"cell_angstrom": [10.5, 10.5, 29.0], "elements": "O Si O O Si O O O Si O O O Si Si O O Si O O Si Si Si O O O O O O O Si Si O O Si O Si Si O Si O O O O O O O Si O O Si O Si O Si O Si O O O Si O O O Si O O Si Si O O O O O O Hf O O Hf O Hf O Hf O O Hf O O O O O O Hf O O Hf Hf O O Hf O Hf O O O O O O Hf Hf Hf O Hf O Hf Hf O Hf O O O O Hf O O O Hf Hf O O Hf O O O Hf O O Hf O O O Hf O O O O Al O O O O W O Al W W O Al O W O O O O Al O O O O O O", "tags": "11101001111001111000000001101101110011010000100011111010011010010000101122212222121121212211212111112211211111222112112211221221122212111222122111111111111111111111111111", "positions_angstrom": [[0.351, 2.096, 13.562], [8.033, 9.88, 16.65], [7.728, 7.501, 10.12], [5.727, 4.44, 7.137], [4.776, 8.323, 11.317], [9.86, 3.636, 5.738], [4.069, 10.345, 7.476], [9.23, 9.562, 10.271], [1.962, 2.741, 10.187], [6.889, 3.776, 9.487], [5.929, 7.366, 11.929], [3.89, 1.062, 5.134], [5.192, 7.603, 5.922], [5.78, 0.792, 10.816], [1.472, 4.179, 9.48], [5.951, 6.125, 8.967], [1.708, 5.745, 9.069], [2.062, 2.992, 5.486], [9.553, 6.292, 5.896], [6.739, 4.906, 8.295], [4.602, 10.347, 5.931], [10.162, 10.208, 6.363], [0.714, 2.523, 7.674], [4.682, 3.587, 5.049], [3.867, 2.398, 7.392], [4.799, 6.751, 14.106], [0.665, 8.721, 11.795], [0.279, 1.008, 5.566], [8.853, 2.15, 8.991], [8.464, 8.604, 9.195], [3.622, 2.554, 5.773], [1.486, 6.686, 10.417], [5.487, 9.802, 11.353], [7.523, 7.157, 11.697], [6.201, 0.14, 6.098], [4.479, 6.776, 8.765], [9.632, 9.232, 11.821], [0.668, 1.728, 10.079], [4.22, 1.172, 8.418], [3.131, 1.746, 9.562], [7.399, 4.626, 5.161], [4.439, 8.884, 5.224], [8.222, 4.952, 7.608], [5.248, 6.187, 5.127], [5.57, 0.951, 9.224], [1.017, 6.368, 7.603], [5.783, 4.693, 5.545], [9.318, 7.638, 8.231], [3.311, 5.711, 8.877], [8.856, 4.386, 12.636], [3.285, 8.15, 11.966], [1.766, 7.544, 11.807], [8.821, 0.121, 18.024], [8.778, 4.847, 6.062], [9.603, 0.004, 12.803], [7.301, 9.563, 6.601], [8.658, 9.953, 5.822], [2.862, 2.728, 14.164], [10.428, 4.731, 12.932], [10.303, 7.266, 6.987], [7.207, 1.505, 11.017], [10.142, 0.188, 7.918], [4.367, 7.405, 7.292], [7.934, 2.736, 10.186], [7.586, 9.566, 8.204], [0.325, 8.695, 6.333], [10.347, 1.604, 8.685], [0.586, 2.57, 6.058], [8.828, 3.449, 11.313], [6.732, 8.081, 6.199], [8.53, 8.205, 12.431], [4.44, 8.02, 9.769], [8.776, 9.554, 21.936], [5.276, 6.831, 22.135], [1.777, 8.306, 23.521], [10.372, 8.266, 19.703], [3.518, 1.91, 23.945], [0.023, 0.469, 22.415], [5.27, 4.302, 21.939], [0.023, 5.718, 22.422], [5.336, 2.164, 18.682], [5.278, 8.305, 23.526], [3.482, 5.387, 20.275], [5.452, 1.739, 14.313], [7.024, 0.467, 22.422], [5.102, 7.464, 19.46], [7.022, 1.907, 23.95], [7.219, 3.109, 19.989], [0.026, 9.601, 23.888], [1.774, 6.831, 22.133], [0.126, 2.935, 19.852], [8.848, 4.487, 19.703], [1.773, 1.582, 22.129], [7.107, 5.919, 15.672], [8.77, 3.054, 23.526], [2.672, 3.546, 16.287], [5.468, 5.215, 18.426], [1.112, 10.248, 14.891], [8.687, 3.453, 15.915], [3.502, 0.007, 20.332], [1.771, 3.053, 23.522], [7.03, 9.601, 23.898], [9.713, 5.165, 16.126], [4.647, 10.135, 18.16], [3.526, 7.161, 23.945], [3.346, 2.828, 19.901], [8.021, 8.312, 16.896], [8.835, 9.383, 19.855], [0.064, 1.556, 18.415], [7.249, 1.744, 18.547], [0.023, 1.906, 23.946], [3.524, 5.718, 22.42], [8.775, 6.832, 22.134], [1.549, 9.321, 19.844], [3.448, 1.192, 18.526], [8.773, 1.584, 22.133], [1.765, 4.134, 19.757], [1.708, 2.566, 17.799], [3.528, 9.603, 23.896], [0.028, 7.159, 23.949], [2.501, 7.904, 19.003], [3.653, 6.485, 18.458], [5.282, 9.552, 21.94], [5.274, 1.58, 22.136], [7.1, 5.537, 20.408], [8.777, 8.305, 23.523], [7.023, 5.717, 22.423], [6.663, 0.267, 16.73], [4.631, 7.214, 16.761], [3.523, 0.468, 22.419], [7.014, 4.349, 23.9], [1.78, 9.552, 21.935], [8.778, 10.252, 15.281], [5.27, 3.055, 23.524], [7.017, 0.285, 20.121], [10.387, 0.355, 20.218], [5.373, 9.393, 19.78], [8.765, 4.304, 21.942], [7.028, 7.157, 23.951], [1.771, 4.302, 21.939], [5.229, 3.873, 19.872], [0.016, 4.349, 23.896], [3.519, 4.352, 23.897], [6.895, 2.764, 16.58], [1.619, 0.145, 18.325], [6.699, 6.594, 19.062], [4.376, 4.503, 15.776], [5.09, 4.155, 12.956], [7.968, 5.697, 12.22], [8.922, 2.978, 18.104], [0.596, 6.209, 14.801], [1.474, 6.764, 13.222], [1.284, 3.52, 13.238], [4.389, 2.624, 13.165], [10.247, 0.648, 14.451], [8.218, 5.933, 18.208], [8.564, 6.63, 16.508], [1.393, 4.391, 14.908], [5.288, 6.061, 15.57], [1.654, 6.839, 15.973], [2.299, 3.156, 11.749], [7.269, 8.27, 19.529], [9.649, 7.249, 15.018], [5.632, 1.618, 16.081], [2.466, 4.897, 17.875], [0.082, 5.411, 20.251], [9.994, 1.893, 16.017], [8.296, 3.646, 13.977], [4.666, 1.65, 11.647], [3.929, 1.897, 16.563]]}, "structure_after_r2SCAN": {"cell_angstrom": [10.5, 10.5, 29.0], "elements": "O Si O O Si O O O Si O O O Si Si O O Si O O Si Si Si O O O O O O O Si Si O O Si O Si Si O Si O O O O O O O Si O O Si O Si O Si O Si O O O Si O O O Si O O Si Si O O O O O O Hf O O Hf O Hf O Hf O O Hf O O O O O O Hf O O Hf Hf O O Hf O Hf O O O O O O Hf Hf Hf O Hf O Hf Hf O Hf O O O O Hf O O O Hf Hf O O Hf O O O Hf O O Hf O O O Hf O O O O Al O O O O W O Al W W O Al O W O O O O Al O O O O O O", "tags": "11101001111001111000000001101101110011010000100011111010011010010000101122212222121121212211212111112211211111222112112211221221122212111222122111111111111111111111111111", "positions_angstrom": [[0.266, 2.321, 13.432], [7.811, 10.204, 16.456], [7.702, 7.569, 10.09], [5.727, 4.44, 7.137], [4.747, 8.421, 11.285], [9.86, 3.636, 5.738], [4.069, 10.345, 7.476], [9.225, 9.628, 10.226], [1.95, 2.751, 10.126], [6.855, 3.753, 9.456], [5.932, 7.522, 11.913], [3.89, 1.062, 5.134], [5.192, 7.603, 5.922], [5.763, 0.893, 10.794], [1.456, 4.199, 9.458], [5.952, 6.124, 8.966], [1.702, 5.772, 9.068], [2.062, 2.992, 5.486], [9.553, 6.292, 5.896], [6.739, 4.906, 8.295], [4.602, 10.347, 5.931], [10.162, 10.208, 6.363], [0.714, 2.523, 7.674], [4.682, 3.587, 5.049], [3.867, 2.398, 7.392], [4.671, 7.017, 13.96], [0.66, 8.83, 11.712], [0.279, 1.008, 5.566], [8.848, 2.151, 8.95], [8.48, 8.635, 9.178], [3.622, 2.554, 5.773], [1.474, 6.724, 10.405], [5.379, 9.931, 11.337], [7.508, 7.271, 11.666], [6.201, 0.14, 6.098], [4.479, 6.776, 8.765], [9.632, 9.34, 11.778], [0.652, 1.749, 10.083], [4.22, 1.172, 8.418], [3.091, 1.715, 9.526], [7.399, 4.626, 5.161], [4.439, 8.884, 5.224], [8.222, 4.952, 7.608], [5.248, 6.187, 5.127], [5.589, 0.997, 9.19], [1.017, 6.368, 7.603], [5.783, 4.693, 5.545], [9.318, 7.638, 8.231], [3.306, 5.721, 8.894], [8.845, 4.506, 12.492], [3.247, 8.254, 11.901], [1.74, 7.643, 11.757], [8.58, 0.454, 17.82], [8.778, 4.847, 6.062], [9.615, 0.144, 12.709], [7.301, 9.563, 6.601], [8.658, 9.953, 5.822], [2.744, 3.13, 14.055], [10.398, 4.913, 12.723], [10.303, 7.266, 6.987], [7.23, 1.519, 10.995], [10.142, 0.188, 7.918], [4.367, 7.405, 7.292], [7.93, 2.743, 10.141], [7.586, 9.566, 8.204], [0.325, 8.695, 6.333], [10.347, 1.604, 8.685], [0.586, 2.57, 6.058], [8.826, 3.526, 11.209], [6.732, 8.081, 6.199], [8.539, 8.304, 12.393], [4.456, 8.042, 9.745], [8.589, 9.939, 21.741], [5.09, 7.216, 21.94], [1.591, 8.69, 23.326], [10.187, 8.655, 19.465], [3.332, 2.294, 23.75], [-0.163, 0.854, 22.22], [5.083, 4.687, 21.744], [-0.163, 6.103, 22.227], [5.142, 2.603, 18.494], [5.092, 8.689, 23.331], [3.321, 5.78, 20.068], [5.257, 2.167, 14.103], [6.838, 0.852, 22.227], [4.935, 7.823, 19.248], [6.836, 2.292, 23.755], [7.038, 3.476, 19.804], [-0.16, 9.985, 23.693], [1.588, 7.216, 21.938], [-0.058, 3.323, 19.63], [8.68, 4.842, 19.524], [1.586, 1.966, 21.934], [7.006, 6.21, 15.472], [8.584, 3.439, 23.331], [2.569, 3.861, 16.149], [5.315, 5.601, 18.188], [1.005, 10.544, 14.877], [8.538, 3.762, 15.794], [3.32, 0.374, 20.14], [1.584, 3.438, 23.327], [6.843, 9.986, 23.703], [9.574, 5.492, 15.983], [4.55, 10.54, 18.009], [3.339, 7.546, 23.75], [3.171, 3.199, 19.755], [7.778, 8.631, 16.69], [8.649, 9.762, 19.663], [-0.103, 1.914, 18.208], [7.031, 2.11, 18.378], [-0.164, 2.291, 23.751], [3.338, 6.103, 22.225], [8.589, 7.216, 21.939], [1.364, 9.695, 19.652], [3.292, 1.558, 18.374], [8.587, 1.969, 21.938], [1.603, 4.498, 19.574], [1.561, 2.911, 17.638], [3.342, 9.988, 23.702], [-0.159, 7.543, 23.754], [2.356, 8.294, 18.837], [3.477, 6.874, 18.233], [5.095, 9.936, 21.745], [5.088, 1.965, 21.941], [6.89, 5.894, 20.207], [8.591, 8.69, 23.328], [6.837, 6.101, 22.228], [6.446, 0.574, 16.433], [4.51, 7.594, 16.568], [3.337, 0.852, 22.224], [6.827, 4.734, 23.705], [1.594, 9.937, 21.74], [8.64, 10.552, 15.124], [5.084, 3.44, 23.33], [6.831, 0.656, 19.945], [10.194, 0.738, 20.013], [5.204, 9.738, 19.617], [8.578, 4.688, 21.747], [6.842, 7.542, 23.756], [1.584, 4.687, 21.744], [5.058, 4.29, 19.679], [-0.17, 4.734, 23.701], [3.333, 4.737, 23.702], [6.73, 3.073, 16.378], [1.457, 0.506, 18.141], [6.531, 6.962, 18.857], [4.261, 4.835, 15.631], [4.865, 4.492, 12.616], [7.92, 5.792, 12.123], [8.725, 3.317, 17.929], [0.509, 6.492, 14.791], [1.43, 6.914, 13.194], [1.201, 3.753, 13.184], [4.189, 2.962, 12.892], [10.145, 0.904, 14.352], [8.062, 6.282, 18.028], [8.414, 6.972, 16.34], [1.178, 4.654, 14.869], [5.179, 6.382, 15.44], [1.594, 7.116, 15.946], [2.326, 3.205, 11.683], [7.102, 8.623, 19.362], [9.614, 7.61, 14.977], [5.462, 1.946, 15.844], [2.339, 5.233, 17.717], [-0.102, 5.786, 20.065], [9.854, 2.194, 15.895], [8.274, 3.798, 13.84], [4.688, 1.874, 11.504], [3.782, 2.206, 16.388]]}, "run_times": ["melt and quench of 2 cells with the learned potential PET-MAD, 64 runs (170 atoms): 2,884 to 5,459 s each on 4 vCPUs (AMD EPYC).", "r²SCAN relaxation, 127 runs (170 atoms): 126 to 1,342 s each on 16 vCPUs (AMD EPYC, Intel Xeon).", "HSE06 single point, 4 runs (170 atoms): 478 to 1,537 s each on 16 vCPUs (AMD EPYC, Intel Xeon)."]}